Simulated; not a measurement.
{"formula": "Ba2CmWO6", "space_group": "C2/m", "property": "relaxed structure and formation energy", "method": {"name": "r²SCAN+U (U = 3 eV on W)", "program": "dft", "known_error": "On oxides and halides with a U in our tests, it missed measured formation enthalpies by 0.03 eV per atom and volumes by 1% on average."}, "notes": ["DFT took every step of the relaxation. No distortion of lower symmetry was looked for, except any that an order of spins or orbitals brings, so the crystal may be unstable against one.", "The values with spin–orbit coupling rest on a further run, with no atom moved and the spins started along c. All the others leave it out.", "The hull is built from a list of measured and predicted phases of these elements, in the same method. Most of those were relaxed by a learned potential and then loosely by DFT, which in a few left the potential's cell as it was.", "The energies of the metals with a U, and of O₂, F₂ and Cl₂, each have a shift that is fitted to measured formation enthalpies.", "The density takes Cm's mass number as 247.", "A label such as O1 counts that element's sites, in the structure's order.", "Nearly all the compounds of Cm from which the hull is built are copies of like elements' compounds, so a missing competing phase is likelier than usual.", "Curium has no stable isotope, so this crystal is radioactive.", "Its gap is called direct or indirect in the zone of the magnetic cell, which is twice as large as the crystal's primitive cell and folds its bands.", "The formation energy isn't corrected for spin–orbit coupling.", "The gap in r²SCAN+U may be too narrow, but a U on Mo or W can also open a gap in a crystal that is really a metal.", "The magnetic orders were compared without spin–orbit coupling, which is strong on W, and can change which is lowest.", "r²SCAN+U can choose the wrong magnetic order, or give one to a crystal that really has none.", "With a U, an order of the d orbitals can distort a crystal far more than it really does."], "caution": "Some of these results are doubtful; see the notes after them.", "values": {"formation_energy_eV_per_atom": -3.035, "energy_above_hull_meV_per_atom": 10, "band_gap_eV": 0.94, "gap_is_direct": false, "least_direct_gap_eV": 0.96, "density_g_per_cm3": 8.56, "volume_Å3_per_atom": 15.54, "magnetic_order": "antiferromagnetic", "kind_of_order_is_decided_in_this_method": true, "net_moment_μB_per_formula_unit": 0.0, "band_gap_with_spin_orbit_eV": 0.98, "dimensions_of_bonding": 3, "is_polar": false, "nearest_neighbours_Å": {"W–O": 1.92, "Cm–O": 2.31, "Ba–O": 2.76}, "neighbours": {"Ba": "12 O at 2.76 to 3.35 Å [distorted BaO₁₂ cuboctahedron]", "Cm": "6 O (4 at 2.31 and 2 at 2.33 Å) [CmO₆ octahedron]", "W": "6 O (2 at 1.92 and 4 at 2.02 Å) [WO₆ octahedron]", "O1": "1 W at 1.92 Å, 1 Cm at 2.33 Å and 4 Ba (1 at 2.76, 2 at 3.06 and 1 at 3.35 Å)", "O2": "1 W at 2.02 Å, 1 Cm at 2.31 Å and 4 Ba (2 at 2.81 to 2.83 and 2 at 3.18 to 3.24 Å)"}, "shortest_distances_of_other_pairs_Å": {"Ba–W": 3.67, "Ba–Cm": 3.68}, "lowest_mixture_of_other_formulas": [{"formula": "Ba2WO5", "space_group": "Pnma", "share_of_atoms": 0.4, "formation_energy_eV_per_atom": -2.924, "structure_is_from": "the Materials Project"}, {"formula": "Ba3WO6", "space_group": "P1", "share_of_atoms": 0.333, "formation_energy_eV_per_atom": -2.936, "structure_is_by_analogy": true}, {"formula": "Cm2O3", "space_group": "Ia-3", "share_of_atoms": 0.25, "formation_energy_eV_per_atom": -3.588, "structure_is_by_analogy": true}, {"formula": "W", "share_of_atoms": 0.017}], "energy_above_that_mixture_meV_per_atom": 10}, "structure": {"cell": {"a": 10.347, "b": 6.067, "c": 6.099, "beta": 125.71}, "sites": [["Ba", "4i", 0.2486, 0, 0.7424], ["Cm", "2a", 0, 0, 0], ["W", "2d", 0, 0.5, 0.5], ["O", "4i", 0.2751, 0, 0.2201], ["O", "8j", 0.03, 0.2651, 0.2977]], "relaxed_in": "r²SCAN+U (U = 3 eV on W)", "before_relaxation": {"source": "a guess, made by putting other elements into another crystal's structure, with its cell estimated from like compounds, by learned potentials and a fit to DFT's volumes", "space_group": "Fm-3m", "cell": {"a": 8.534}, "sites": [["Ba", "8c", 0.25, 0.25, 0.25], ["Cm", "4a", 0, 0, 0], ["W", "4b", 0.5, 0.5, 0.5], ["O", "24e", 0.2673, 0, 0]]}}, "notes_on_the_results": {"notes": ["The crystal's relaxation began in space group Fm-3m with 10 atoms in the primitive cell, and didn't keep that symmetry.", "Through its 12 O, Ba shares faces with 6 Ba, 4 Cm and 4 W, and corners with 12 Ba. Through its 6 O, Cm shares faces with 8 Ba, and corners with 6 W. Through its 6 O, W shares faces with 8 Ba, and corners with 6 Cm.", "The formation energy is relative to bcc Ba, antiferromagnetic distorted double hcp Cm, W's fitted energy and O₂'s fitted energy.", "Another structure of this formula, one built by analogy with a form of Ba₂SmWO₆, in space group P-1, lies 1 meV per atom above the crystal, which counts as a tie, and has nearly the same volume.", "The relaxed crystal is itself among the listed phases, one built by analogy with a form of Ba₂TbWO₆.", "The lowest calculated mixture of competing phases rests on the fitted energy of W, with which that metal's compounds are usually off by 0.1 eV for each of its atoms, and seldom by over 0.3. Alloys and other metal-rich compounds of W are left out in r²SCAN+U, and one of them might lower the mixture.", "Occupations of the d shells' natural orbitals, out of 1 for each spin, with U = 3 eV on W: W, majority 0.97, 0.39, 0.35, 0.30 × 2 and minority 0.37, 0.36, 0.27, 0.26, 0.22.", "The electrons with a U may settle in several states, and this is the lowest that a search found in this cell. The orbitals with a U have less symmetry than the starting structure, and the atoms were free to follow."]}, "run_times": {"relaxation_and_ground_state": ["r²SCAN+U single point, 14 runs (spin-polarised): from 15 s to 58 s (both of those: 10 atoms, 4×4×4 k-mesh) on 4 vCPUs (Intel Xeon), summing to 8.8 min.", "r²SCAN+U single point, 10 runs (spin-polarised): from 18 s to 92 s (both of those: 20 atoms, 64 k-points, light settings) on 16 vCPUs, summing to 9.1 min.", "r²SCAN+U search for the lowest filling of the orbitals, 3 runs (spin-polarised, light settings): from 35 s (20 atoms, 8 k-points) to 2.0 min (10 atoms, 16 k-points) on 4 vCPUs (Intel Xeon), summing to 4.2 min.", "r²SCAN+U relaxation (10 atoms, 5×5×5 k-mesh, spin-polarised, 6 steps): 1.8 min on 4 vCPUs (Intel Xeon).", "r²SCAN+U relaxation, 3 runs (spin-polarised): from 32 s (10 atoms, 5×5×5 k-mesh, 2 steps) to 4.6 min (20 atoms, 126 k-points, 5 steps) on 16 vCPUs (Intel Xeon), summing to 5.7 min.", "r²SCAN+U relaxation, unconverged (10 atoms, 5×5×5 k-mesh, spin-polarised, 30 steps): 3.1 min on 16 vCPUs (AMD EPYC).", "r²SCAN+U single point with band energies, 4 runs (20 atoms, spin-polarised): from 39 s (36 k-points, bands at 13 k-points) to 1.9 min (126 k-points, bands at 146 k-points) on 16 vCPUs, summing to 4.3 min.", "r²SCAN+U+SOC single point with band energies (20 atoms, 36 k-points, bands at 13 k-points): 1.8 min on 16 vCPUs (AMD EPYC).", "Together these used 7.4 vCPU-hours."]}}